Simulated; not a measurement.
{"property": "formation energy and charge levels of a defect in a 2D semiconductor or insulator", "host": "monolayer MoSi₂N₄ (MoSi₂N₄ type (α₁))", "formula": "MoSi2N4", "defect": "the atoms of OH on an outer site of N", "symbol": "OH_N", "series": ["Groups on an outer site of N, in monolayer MoSi₂N₄, with what is put in changing", "Monolayers with OH on the site of an anion, with the host changing"], "method": "Plane-wave PAW DFT in our DFT code, on a free-standing monolayer that repeats only in its plane, with no symmetry and no vibrations. r²SCAN+rVV10 made 96 rough relaxations in a cell of 112 sites at one k-point, from different sites, remade bonds, random moves and net spins, and from the lowest neutral shapes among 120 relaxations in the learned potential PET-MAD and in another. r²SCAN+rVV10 relaxed the lowest few at each charge in the main cell of 252 sites at Γ, and HSE06, which has no dispersion here, relaxed the lowest few of those, and each charge's shape at the next. r²SCAN+rVV10 also tried HSE06's lowest. rev-vdW-DF2 relaxed only r²SCAN+rVV10's lowest, or failing that HSE06's. Each of these three functionals has its own lattice, which is held. Forces were brought under 0.025 eV/Å. The charges from −2 to +2 were tried. The screened hybrid is a single point on HSE06's structure. It is r²SCAN with a share of exact exchange that follows the sheet's calculated screening, from 10% at short range to 100% at long range. Spin–orbit coupling is only in the values that name it, which are single points with any moment along the normal. Each listed charge's lowest state in the main cell was tested by our DFT code's search for lower electronic states. A charged cell is corrected to a lone defect by our own form of the dielectric-slab correction (after Komsa and others, Phys. Rev. X 4, 031044), with r²SCAN+rVV10's static polarisabilities and the far atoms' potentials.", "lab_check_and_known_error": "This kind missed its lab check for levels, sites and ionisation energies, and passed it for the type of doping. The levels were measured by tunnelling in Mo and W dichalcogenides on substrates, while these sheets are free, and are themselves uncertain by 0.1 to 0.35 eV. With spin–orbit shifts added, HSE06's one-electron levels missed 21 measured depths by 0.30 eV on average (14% of the gap, against a mark of 10%), mostly by being shallower, and ordered 87% of clearly different pairs rightly. Its charge transition levels missed 12 by 0.29 eV (15%), the screened hybrid's by 0.27 (14%), and both ordered only 55% rightly. HSE06 had the measured type of doping in 24 of 26 cases, and the site, shape or spin in 10 of 14, some of them measured on thicker crystals, and two hosts' ionisation energies missed by 3% on average. Before doubtful measurements were set aside those were 25 of 29, 10 of 15 and, for three hosts, 6%. No formation energy was checked against a measurement. In r²SCAN+rVV10, and mostly in Mo and W dichalcogenides, a cell about twice as large moved formation energies and levels by 0.02 eV on average (under 1% of the mean energy or gap), though a shallow carrier's can move by 0.2. In that functional VASP repeated 49 formation energies to 0.02 eV on average (0.7% of their mean size), and 99 levels to under 0.01 eV (0.3% of the gap). In 59 cases from across this kind, a search with three times the starts found an HSE06 state that was over 0.1 eV lower (4% of a typical gap) at 10 of 195 charges, by up to 0.85 eV, though at none in a Mo or W dichalcogenide.", "definitions": "A defect counts as named while its guests stay near their sites and no other atom leaves its own by most of a bond. Other defects of the same atoms, such as swaps, weren't searched in full. Charge transition levels are thermodynamic, between the lowest shapes and spins found at each charge, and include the weakly screened energy of charging a sheet in vacuum. Of the band gaps, only the screened hybrid's and G₀W₀'s have that energy too, so a level just beyond another method's edge (a negative depth) can be inside a free sheet's gap. The screened hybrid's depths can be a few tenths of an eV too large, as its gap is mostly wider than G₀W₀'s and lacks spin–orbit coupling. A substrate or a dielectric would narrow the gap, and make donors and acceptors shallower. A carrier spreads over the cell if its mean weight on the outer half of the atoms is over 60% of that on all. A charge that is only such a carrier isn't counted, and a method that doesn't hold a charge has no value for its levels. A defect that is positive at mid-gap acts as a donor, and one that is negative as an acceptor, while a neutral one may still be a deep trap. There two charges are given where a level lies within 0.1 eV, and a neutral defect's spread carrier counts as given up. The screening length is 2π times the in-plane polarisability. One-electron levels are Kohn–Sham eigenvalues above that method's valence band, aligned by the far atoms with no charge correction. They're among the ten bands on either side of the last filled one, less those that spread over the cell. Without spin or spin–orbit coupling each holds two electrons. HSE06's solid reservoirs have r²SCAN+rVV10's cells, which are scaled to its own minimum unless they hold layers, chains or molecules. In a limit that is rich in one of the host's elements, the monolayer sets the other's, and no further compound is considered. A method in which the monolayer is unstable against its elements has no such limits. Heights count from the bent sheet, and nearest atoms are in Å from the defect's middle, with z along the normal. Moments are Hirshfeld's. A small v is a vacancy.", "notes": ["In HSE06 the level to the charge +2 lies well inside the valence band, and isn't listed.", "At the charge -1, r²SCAN+rVV10 didn't hold a further electron at the defect.", "In r²SCAN+rVV10 the level to the charge -2 lies well inside the conduction band, and isn't listed."], "host_values": {"lattice_constants_Å": {"HSE06": [2.883], "r²SCAN+rVV10": [2.89], "rev-vdW-DF2": [2.903]}, "bonds_in_HSE06_Å": {"Si–N": [1.73, 1.74], "Mo–N": [2.07]}, "band_gap_eV": {"HSE06": 2.28, "screened hybrid": 2.85, "r²SCAN+rVV10": 1.9, "rev-vdW-DF2": 1.77, "r²SCAN+rVV10 with spin–orbit coupling": 1.9, "G₀W₀ from r²SCAN, on HSE06's structure": 2.65}, "valence_band_from_the_vacuum_eV": {"HSE06": -5.79, "screened hybrid": -6.03, "r²SCAN+rVV10": -5.47, "rev-vdW-DF2": -5.58, "r²SCAN+rVV10 with spin–orbit coupling": -5.47}, "static_screening_length_in_r²SCAN+rVV10_Å": 49.4, "formation_energy_eV_per_formula_unit": {"HSE06": -7.01, "r²SCAN+rVV10": -7.9, "rev-vdW-DF2": -7.17}}, "formation_energy_when_neutral_eV": {"from O₂ gas, H₂ gas and N₂ gas": {"HSE06": 0.1, "r²SCAN+rVV10": 0.02, "rev-vdW-DF2": -0.08}}, "charge_with_the_Fermi_level_at_mid_gap": {"HSE06": "0", "screened hybrid": "0", "r²SCAN+rVV10": "0", "rev-vdW-DF2": "0"}, "charges_stable_within_the_gap": {"HSE06": [0], "screened hybrid": [1, 0]}, "charge_transition_levels": [{"transition": "(+1/0)", "from_the_vacuum_eV": {"HSE06": -5.82, "screened hybrid": -5.76, "r²SCAN+rVV10": -5.63, "rev-vdW-DF2": -5.76, "r²SCAN+rVV10 with spin–orbit coupling": -5.63}, "above_the_valence_band_eV": {"HSE06": -0.02, "screened hybrid": 0.27, "r²SCAN+rVV10": -0.16, "rev-vdW-DF2": -0.18, "r²SCAN+rVV10 with spin–orbit coupling": -0.16}, "below_the_conduction_band_eV": {"HSE06": 2.31, "screened hybrid": 2.58, "r²SCAN+rVV10": 2.06, "rev-vdW-DF2": 1.94, "r²SCAN+rVV10 with spin–orbit coupling": 2.06}}], "agreement_of_the_methods": "HSE06, r²SCAN+rVV10 and rev-vdW-DF2 all put the formation energy from the elements within 0.15 eV of zero. HSE06, screened hybrid, r²SCAN+rVV10 and rev-vdW-DF2 agree on its charge at mid-gap. From the vacuum, the 4 functionals' (+1/0) levels span 0.19 eV, or 8% of HSE06's gap.", "states": [{"charge": 1, "method": "HSE06", "net_spin_μB": 1, "structure": "One Si lies 1.07 Å outwards and 0.05 Å sideways from a site of Si, with 1 H at 1.46 Å, 2 N at 1.72 Å and 1 O at 1.84 Å. From it, that site's other neighbours are 1 N at 2.91 Å. One O lies on a site of N, with 3 Si at 1.77 (×2) and 1.84 Å. One H lies 2.01 Å beyond the sheet's outer plane of atoms, in line with a site of Si along the normal, with 1 Si at 1.46 Å. Those two sites are 1.73 Å apart.", "largest_moments_μB": ["N 0.20", "Mo 0.08", "Mo 0.08", "Mo 0.08"], "Bader_charges_e": ["Si +3.09", "O -1.71", "H -0.66"], "one_electron_levels_in_the_gap_eV": {"HSE06": ["0.49: down, empty, 49% on Mo, 45% on N, 5% on Si"], "r²SCAN+rVV10 with spin–orbit coupling": ["0.17: empty"]}, "charge_correction_eV": 1.16, "nearest_atoms": ["Si 0.45 0.26 4.02", "O -1.06 -0.61 3.44", "H 0.20 0.11 5.45", "N 1.85 -0.60 3.52", "N 0.41 1.90 3.52", "Si -2.51 0.26 2.90", "Si -1.03 -2.30 2.90", "N 0.41 0.24 1.11", "N -2.44 0.22 1.21", "N -1.03 -2.23 1.21", "N -2.46 -3.07 3.45", "N -3.89 -0.59 3.45", "N -2.45 1.88 3.46", "N 0.40 -3.06 3.46", "Si -1.02 2.72 2.95", "Si 1.85 -2.24 2.95", "Si 3.28 0.24 2.95", "Si 1.85 2.72 2.95"]}, {"charge": 0, "method": "HSE06", "net_spin_μB": 0, "structure": "One Si lies 0.96 Å outwards from a site of Si, with 1 H at 1.47 Å, 2 N at 1.72 Å and 1 O at 1.83 Å. From it, that site's other neighbours are 1 N at 2.74 Å. One O lies 0.06 Å sideways from a site of N, with 3 Si at 1.76 (×2) and 1.83 Å. One H lies 1.91 Å beyond the sheet's outer plane of atoms, in line with a site of Si along the normal, with 1 Si at 1.47 Å. Those two sites are 1.73 Å apart.", "Bader_charges_e": ["Si +3.09", "O -1.71", "H -0.68"], "one_electron_levels_in_the_gap_eV": {"HSE06": ["0.14: filled, 55% on Mo, 38% on N, 6% on Si"], "r²SCAN+rVV10 with spin–orbit coupling": ["0.14 (×2): filled"]}, "nearest_atoms": ["Si 0.46 0.26 3.92", "O -1.08 -0.62 3.44", "H 0.20 0.11 5.36", "N 1.89 -0.60 3.53", "N 0.42 1.94 3.53", "Si -1.02 -2.30 2.90", "Si -2.50 0.26 2.90", "N 0.41 0.24 1.18", "N -2.44 0.23 1.21", "N -1.02 -2.22 1.21", "N -2.46 -3.07 3.45", "N -3.89 -0.59 3.45", "N -2.45 1.88 3.46", "N 0.41 -3.06 3.46", "Si -1.01 2.73 2.95", "Si 1.86 -2.24 2.95", "Si 3.29 0.25 2.95", "Si 1.86 2.73 2.95"], "next_states_found": [{"higher_by_eV": {"HSE06": 0.05}, "net_spin_μB": 0, "structure": "One O lies 0.13 Å inwards and 0.21 Å sideways from a site of N, with 3 Si at 1.70 (×2) and 1.93 Å. One H lies 1.37 Å outwards and 1.37 Å sideways from a site of N, with 1 Si at 1.49 Å."}]}], "lowest_neutral_shapes_of_the_search": [{"method": "r²SCAN+rVV10, roughly, in the small cell", "above_the_lowest_eV": 0.0, "net_spin_μB": 0, "structure": "One Si lies 0.95 Å outwards from a site of Si, with 1 H at 1.47 Å, 2 N at 1.72 Å and 1 O at 1.83 Å. From it, that site's other neighbours are 1 N at 2.72 Å. One O lies 0.07 Å sideways from a site of N, with 3 Si at 1.77 (×2) and 1.83 Å. One H lies 1.91 Å beyond the sheet's outer plane of atoms, in line with a site of Si along the normal, with 1 Si at 1.47 Å. Those two sites are 1.74 Å apart."}, {"method": "r²SCAN+rVV10, roughly, in the small cell", "above_the_lowest_eV": 0.06, "net_spin_μB": 0, "structure": "One O lies 0.12 Å inwards and 0.18 Å sideways from a site of N, with 3 Si at 1.71 (×2) and 1.89 Å. One H lies 1.47 Å outwards and 1.39 Å sideways from a site of N, with 1 Si at 1.49 Å."}, {"method": "r²SCAN+rVV10, roughly, in the small cell", "above_the_lowest_eV": 0.57, "net_spin_μB": 0, "structure": "One O lies 0.10 Å outwards and 0.18 Å sideways from a site of N, with 3 Si at 1.69 and 1.87 (×2) Å. One H lies 2.53 Å from the sheet's middle plane, in line with a site of Mo along the normal, with 2 Si at 1.57 Å."}, {"method": "r²SCAN+rVV10, roughly, in the small cell", "above_the_lowest_eV": 1.82, "net_spin_μB": 0, "structure": "One O lies 0.99 Å outwards and 0.69 Å sideways from a site of N, with 1 H at 0.97 Å and 1 Si at 1.71 Å. From it, that site's other neighbours are 2 Si at 2.51 and 2.60 Å. One H lies 1.80 Å outwards and 1.23 Å sideways from a site of N, with 1 O at 0.97 Å."}], "run_times": ["r²SCAN+rVV10 single point in our DFT code (112 atoms): 21 s on 4 vCPUs (AMD EPYC).", "r²SCAN+rVV10 rough relaxations of the search, up to eight in turn, in our DFT code, 18 runs (113 atoms): 76 to 3,384 s each on 4 vCPUs (AMD EPYC, Intel Xeon).", "relaxations with a learned potential, and not DFT (113 atoms): 24 s on one shared H100.", "relaxations with the learned potential PET-MAD, and not DFT (113 atoms): 855 s on 16 vCPUs (Intel Xeon).", "r²SCAN+rVV10 single point in our DFT code, 4 runs (252 to 253 atoms): 46 to 73 s each on 16 vCPUs (AMD EPYC).", "r²SCAN+rVV10 relaxation in our DFT code, 8 runs (253 atoms): 58 to 522 s each on 16 vCPUs (AMD EPYC, Intel Xeon).", "HSE06 single point in our DFT code (252 atoms): 15 s on one H200.", "HSE06 relaxation in our DFT code (253 atoms): 1,237 s on 16 vCPUs (Intel Xeon).", "HSE06 relaxation in our DFT code, 4 runs (253 atoms): 22 to 27 s each on one H200.", "HSE06 relaxation in our DFT code (253 atoms): 20 s on one H100.", "HSE06 search for a lower electronic state in our DFT code, in which at least one calculation stopped for want of memory, 2 runs (253 atoms): 1,847 to 2,311 s each on 16 vCPUs (AMD EPYC, Intel Xeon).", "HSE06 search for a lower electronic state in our DFT code, 2 runs (253 atoms): 1,617 to 2,423 s each on 60 vCPUs (AMD EPYC, Intel Xeon).", "screened hybrid single point in our DFT code (252 atoms): 31 s on one H200.", "screened hybrid single point with a search for a lower electronic state in our DFT code (253 atoms): 1,200 s on 32 vCPUs (AMD EPYC).", "rev-vdW-DF2 single point in our DFT code (252 atoms): 52 s on 16 vCPUs (AMD EPYC).", "rev-vdW-DF2 relaxation with a search for a lower electronic state in our DFT code, 3 runs (253 atoms): 100 to 197 s each on 16 vCPUs (AMD EPYC).", "HSE06 search for a lower electronic state in our DFT code, 2 runs (253 atoms): 52 to 77 s each on one H200.", "r²SCAN+rVV10 search for a lower electronic state in our DFT code, 3 runs (253 atoms): 213 to 583 s each on 16 vCPUs (AMD EPYC, Intel Xeon).", "screened hybrid single point with a search for a lower electronic state in our DFT code (253 atoms): 140 s on one H100.", "r²SCAN+rVV10 spin–orbit single point in our DFT code (252 atoms): 25 s on one H200.", "r²SCAN+rVV10 spin–orbit single point with a search for a lower electronic state in our DFT code, 2 runs (253 atoms): 26 to 43 s each on one H200.", "screened hybrid single point with a search for a lower electronic state in our DFT code (253 atoms): 57 s on one H200."]}